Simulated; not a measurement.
{"formula": "SrAgGaF6", "space_group": "P-31c", "property": "elastic stiffness", "method": {"name": "r²SCAN, from the stresses under strains of about 1% with the atoms relaxed, at 0 K", "program": "dft", "known_error": "In our tests of r²SCAN on semiconductors and insulators without moments, the bulk modulus was typically 6% from the measured one (167 crystals), and the shear modulus 4%, mostly too high (57)."}, "notes": ["The constants are the independent ones, in Voigt's notation, with x along a and y in the plane of a and b.", "The first three moduli are a polycrystal's, as Hill's means of Reuss's and Voigt's bounds, and they give the sound speeds and the Debye temperature. The hydrostatic bulk modulus is a single crystal's, in the limit of zero pressure. The minimum conductivity is Cahill's estimate of what vibrations alone would carry in the same solid fully disordered, at high temperature, and isn't the crystal's.", "An elastically stable crystal can still have unstable vibrations.", "The remaining notes are on the crystal's structure and ground state.", "r²SCAN puts Cu's and Ag's filled d levels too high, so such a compound's gap is typically 1 to 2 eV too narrow, and can close."], "caution": "Some of these results are doubtful; see the notes after them.", "structure": {"cell": {"a": 5.975, "c": 8.471}, "sites": [["Ag", "2b", 0, 0, 0], ["Sr", "2c", "1/3", "2/3", 0.25], ["Ga", "2d", "2/3", "1/3", 0.25], ["F", "12i", 0.0683, 0.4009, 0.6272]], "relaxed_in": "r²SCAN", "starting_structure": "a calculated one from the Alexandria database"}, "values": {"bulk_modulus_GPa": 48.4, "shear_modulus_GPa": 16.0, "young_modulus_GPa": 43.1, "poisson_ratio": 0.35, "elastically_stable": true, "elastic_constants_GPa": {"C11": 116, "C12": 76.3, "C13": 37.7, "C33": 33.9, "C44": 14.6, "C15": 1.8}, "density_g_per_cm3": 4.81, "hydrostatic_bulk_modulus_GPa": 33.7, "bulk_modulus_bounds_GPa": [33.7, 63.2], "shear_modulus_bounds_GPa": [14.5, 17.4], "universal_anisotropy_index": 1.9, "bulk_over_shear_modulus": 3.03, "young_moduli_along_x_y_z_GPa": [57.4, 57.4, 19.1], "linear_compressibilities_along_x_y_z_per_TPa": [-1.04, -1.04, 31.8], "longitudinal_sound_speed_km_per_s": 3.81, "transverse_sound_speed_km_per_s": 1.82, "mean_sound_speed_km_per_s": 2.05, "debye_temperature_K": 250, "minimum_lattice_thermal_conductivity_W_per_m_K": 0.7}, "ground_state": {"method": "r²SCAN", "program": "dft", "energy_above_hull_meV_per_atom": 68, "magnetic_order": "none"}, "notes_on_the_results": {"notes": ["The crystal is so anisotropic that its polycrystal's bulk modulus, and what follows from that, is only a rough guide."]}, "run_times": {"this_property": ["r²SCAN relaxation in a fixed cell for the elastic constants, 5 runs (18 atoms, 81 k-points): from 4 s (1 step) to 20 s (4 steps) on 16 vCPUs (AMD EPYC), summing to 70 s."]}}